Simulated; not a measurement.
{"formula": "InAsS3", "space_group": "Cmc2_1", "property": "infrared spectrum", "method": {"name": "r²SCAN+rVV10, from the harmonic vibrations at Γ and the Born charges, with the response to a field in r²SCAN", "program": "dft", "known_error": "In our tests of r²SCAN on 200 measured infrared and Raman lines of 41 crystals, half of the frequencies were within 1.6% and nine in ten within 7%, soft ones worst, but no intensity was compared with a measurement."}, "notes": ["By symmetry, the optical modes are 5A2, seen in Raman spectra alone; and 9A1 + 4B1 + 9B2, seen in both Raman and infrared spectra.", "Only a few kinds of bond are examined in naming a mode's motion, so it may also stretch others.", "The lines are at their harmonic, transverse frequencies. Stability away from Γ wasn't calculated. Intensities are areas, averaged over directions and for a mole of the formula as it's written. A relative one has the largest as 100, and is null where symmetry forbids the line. Brackets give the direction of the field that is absorbed. Only the main shares of the kinetic energy are given.", "The remaining notes are on the crystal's structure and ground state.", "The gap in r²SCAN+rVV10 is typically 20 to 30% too narrow, by our tests."], "caution": "Some of these results are doubtful; see the notes after them.", "structure": {"cell": {"a": 3.692, "b": 18.704, "c": 6.313}, "sites": [["In", "4a", 0, 0.164, 0], ["As", "4a", 0, 0.3546, 0.001], ["S", "4a", 0, 0.0803, 0.3419], ["S", "4a", 0, 0.2505, 0.6501], ["S", "4a", 0, 0.4137, 0.3225]], "relaxed_in": "r²SCAN+rVV10", "starting_structure": "a calculated one from the Alexandria database"}, "values": {"infrared_active_lines": 22, "strongest_line_cm-1": 139, "its_intensity_km_per_mol": 932, "total_intensity_km_per_mol": 3007, "highest_polar_longitudinal_frequency_cm-1": 357, "lines": [{"frequency_cm-1": 16, "symmetry": "A2", "relative_intensity": null, "raman_active": true, "kinetic_energy": "As 62%, In 25%"}, {"frequency_cm-1": 56, "symmetry": "B2 (∥ b)", "relative_intensity": 0, "raman_active": true, "kinetic_energy": "In 55%, As 25%, S 19%"}, {"frequency_cm-1": 73, "symmetry": "B1 (∥ a)", "relative_intensity": 65, "raman_active": true, "kinetic_energy": "As 69%, In 16%, S 15%"}, {"frequency_cm-1": 76, "symmetry": "A1 (∥ c)", "relative_intensity": 0, "raman_active": true, "kinetic_energy": "In 46%, As 42%"}, {"frequency_cm-1": 87, "symmetry": "A2", "relative_intensity": null, "raman_active": true, "kinetic_energy": "In 57%, As 34%"}, {"frequency_cm-1": 98, "symmetry": "B2 (∥ b)", "relative_intensity": 0, "raman_active": true, "kinetic_energy": "As 48%, In 38%"}, {"frequency_cm-1": 122, "symmetry": "A1 (∥ c)", "relative_intensity": 22, "raman_active": true, "kinetic_energy": "In 43%, S 36%, As 21%"}, {"frequency_cm-1": 126, "symmetry": "A1 (∥ c)", "relative_intensity": 2, "raman_active": true, "kinetic_energy": "In 42%, S 32%, As 26%"}, {"frequency_cm-1": 139, "symmetry": "B1 (∥ a)", "relative_intensity": 100, "raman_active": true, "kinetic_energy": "S 72%, In 28%"}, {"frequency_cm-1": 147, "symmetry": "A2", "relative_intensity": null, "raman_active": true, "kinetic_energy": "S 97%", "motion": "stretches As–S"}, {"frequency_cm-1": 150, "symmetry": "B2 (∥ b)", "relative_intensity": 0, "raman_active": true, "kinetic_energy": "In 36%, As 32%, S 32%"}, {"frequency_cm-1": 176, "symmetry": "A1 (∥ c)", "relative_intensity": 20, "raman_active": true, "kinetic_energy": "S 85%"}, {"frequency_cm-1": 188, "symmetry": "B2 (∥ b)", "relative_intensity": 1, "raman_active": true, "kinetic_energy": "S 87%"}, {"frequency_cm-1": 191, "symmetry": "A1 (∥ c)", "relative_intensity": 18, "raman_active": true, "kinetic_energy": "S 85%"}, {"frequency_cm-1": 210, "symmetry": "A2", "relative_intensity": null, "raman_active": true, "kinetic_energy": "S 94%"}, {"frequency_cm-1": 212, "symmetry": "B1 (∥ a)", "relative_intensity": 20, "raman_active": true, "kinetic_energy": "S 92%"}, {"frequency_cm-1": 214, "symmetry": "B2 (∥ b)", "relative_intensity": 5, "raman_active": true, "kinetic_energy": "S 91%"}, {"frequency_cm-1": 225, "symmetry": "A1 (∥ c)", "relative_intensity": 16, "raman_active": true, "kinetic_energy": "S 85%"}, {"frequency_cm-1": 238, "symmetry": "B1 (∥ a)", "relative_intensity": 5, "raman_active": true, "kinetic_energy": "S 87%"}, {"frequency_cm-1": 250, "symmetry": "A2", "relative_intensity": null, "raman_active": true, "kinetic_energy": "S 87%"}, {"frequency_cm-1": 272, "symmetry": "B2 (∥ b)", "relative_intensity": 4, "raman_active": true, "kinetic_energy": "S 87%"}, {"frequency_cm-1": 275, "symmetry": "A1 (∥ c)", "relative_intensity": 0, "raman_active": true, "kinetic_energy": "S 94%"}, {"frequency_cm-1": 292, "symmetry": "A1 (∥ c)", "relative_intensity": 21, "raman_active": true, "kinetic_energy": "S 67%, As 31%", "motion": "stretches As–S"}, {"frequency_cm-1": 301, "symmetry": "B2 (∥ b)", "relative_intensity": 2, "raman_active": true, "kinetic_energy": "S 77%, As 20%", "motion": "stretches As–S"}, {"frequency_cm-1": 308, "symmetry": "B2 (∥ b)", "relative_intensity": 3, "raman_active": true, "kinetic_energy": "S 85%"}, {"frequency_cm-1": 334, "symmetry": "B2 (∥ b)", "relative_intensity": 9, "raman_active": true, "kinetic_energy": "S 74%, As 23%", "motion": "stretches As–S"}, {"frequency_cm-1": 344, "symmetry": "A1 (∥ c)", "relative_intensity": 7, "raman_active": true, "kinetic_energy": "S 69%, As 25%", "motion": "stretches As–S"}]}, "ground_state": {"method": "r²SCAN+rVV10", "program": "dft", "energy_above_hull_meV_per_atom": 40, "magnetic_order": "none"}, "notes_on_the_results": {"notes": ["The Born charges, as means over directions and each element's atoms, are 3.42 for In, 3.71 for As and −2.38 for S. A line's dipole needn't follow from the mean Born charges, since their principal values run from 1.86 to 4.45 for In, from 1.46 to 6.10 for As and from −4.75 to −0.55 for S.", "The lowest vibration at Γ, at 16 cm⁻¹, is too near zero to tell whether the crystal would distort.", "In this method a strain lowers the structure's energy, so it is mechanically unstable, and these values are for it undistorted."]}, "run_times": {"this_property": ["r²SCAN+rVV10 finite-difference Γ-point phonons with their ground state (10 atoms, 60 k-points): 55 s on 16 vCPUs (AMD EPYC).", "r²SCAN DFPT permittivity and Born charges with their ground state (10 atoms, 60 k-points, further k-points of its own for the field's response): 28 s on 16 vCPUs (AMD EPYC).", "Together these used 22 vCPU-minutes."]}}